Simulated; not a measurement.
{"formula": "InSn3Se6", "space_group": "P2_1/m", "property": "relaxed structure and formation energy", "method": {"name": "r²SCAN+rVV10", "program": "dft", "known_error": "On layered crystals in our tests, it missed measured formation enthalpies by 0.08 eV per atom and volumes by 1.9% on average. Its competing phases and elements may have used any of our builds. Put on one zero, their energies agreed within 0.13 meV per atom in nine of ten, but about one magnetic run in fifty ended in another state."}, "notes": ["The values with spin–orbit coupling rest on a further run, with no atom moved. All the others leave it out.", "The hull is built from a list of measured and predicted phases of these elements, in the same method. Most of those were relaxed by a learned potential and then loosely by DFT, which in a few left the potential's cell as it was.", "The states at the Fermi level are averaged over about 0.1 eV.", "A label such as Sn1 counts that element's sites, in the structure's order.", "The formation energy is relative to fcc In, grey Sn and trigonal Se.", "Our list of phases has no other structure of this formula, so none was compared."], "values": {"formation_energy_eV_per_atom": -0.412, "energy_above_hull_meV_per_atom": 99, "cohesive_energy_eV_per_atom": 3.34, "band_gap_eV": 0.0, "states_at_fermi_level_per_eV_per_atom": 0.11, "unenhanced_sommerfeld_coefficient_mJ_per_K2_per_mol_of_atoms": 0.26, "density_g_per_cm3": 5.82, "volume_Å3_per_atom": 26.93, "magnetic_order": "none", "formation_energy_with_spin_orbit_eV_per_atom": -0.408, "band_gap_with_spin_orbit_eV": 0.0, "states_at_fermi_level_with_spin_orbit_per_eV_per_atom": 0.11, "dimensions_of_bonding": 2, "is_polar": false, "nearest_neighbours_Å": {"Sn–Se": 2.53, "In–Se": 2.83}, "neighbours": {"In": "6 Se (2 at 2.83, 2 at 2.85 and 2 at 2.87 Å) [InSe₆ trigonal prism]", "Sn1": "6 Se (5 at 2.65 to 2.75 and 1 at 3.37 Å) [SnSe₅ square pyramid; 1 more Se at 3.87 Å]", "Sn2": "4 Se (1 at 2.53, 2 at 2.54 and 1 at 2.61 Å) [SnSe₄ tetrahedron, angles 98 to 113°]", "Sn3": "3 Se (1 at 2.68 and 2 at 2.77 Å) [SnSe₃ trigonal pyramid]", "Se1 and Se4": "3 Sn at 2.61 to 2.77 Å", "Se2": "3 Sn (2 at 2.54 and 1 at 3.37 Å, the nearest two 98° apart)", "Se3 and Se6": "1 Sn at 2.53 to 2.65 Å and 2 In at 2.83 to 2.85 Å", "Se5": "2 Sn at 2.75 Å and 2 In at 2.87 Å"}, "shortest_distances_of_other_pairs_Å": {"Sn–Sn": 3.79, "In–In": 3.83}, "lowest_mixture_of_other_formulas": [{"formula": "SnSe2", "space_group": "P-3m1", "share_of_atoms": 0.45, "formation_energy_eV_per_atom": -0.443, "structure_is_from": "the Materials Project"}, {"formula": "SnSe", "space_group": "Pnma", "share_of_atoms": 0.3, "formation_energy_eV_per_atom": -0.478, "structure_is_from": "the Materials Project"}, {"formula": "In2Se3", "space_group": "I4_1/amd", "share_of_atoms": 0.25, "formation_energy_eV_per_atom": -0.674, "structure_is_by_analogy": true}], "energy_above_that_mixture_meV_per_atom": 99}, "structure": {"cell": {"a": 12.553, "b": 3.832, "c": 12.713, "beta": 118.26}, "sites": [["In", "2e", 0.1877, 0.25, 0.2424], ["Sn", "2e", 0.1512, 0.25, 0.9086], ["Sn", "2e", 0.5063, 0.25, 0.7262], ["Sn", "2e", 0.8622, 0.25, 0.3895], ["Se", "2e", 0.2758, 0.25, 0.574], ["Se", "2e", 0.4415, 0.25, 0.1259], ["Se", "2e", 0.6321, 0.25, 0.6186], ["Se", "2e", 0.7318, 0.25, 0.1504], ["Se", "2e", 0.8605, 0.25, 0.9424], ["Se", "2e", 0.9456, 0.25, 0.7049]], "relaxed_in": "r²SCAN+rVV10", "before_relaxation": {"source": "a calculated one from the Alexandria database", "space_group": "P2_1/m", "cell": {"a": 12.74, "b": 3.887, "c": 13.088, "beta": 117.98}, "sites": [["In", "2e", 0.1894, 0.25, 0.2383], ["Sn", "2e", 0.1461, 0.25, 0.9058], ["Sn", "2e", 0.5051, 0.25, 0.7299], ["Sn", "2e", 0.8609, 0.25, 0.387], ["Se", "2e", 0.2765, 0.25, 0.577], ["Se", "2e", 0.445, 0.25, 0.126], ["Se", "2e", 0.6324, 0.25, 0.6254], ["Se", "2e", 0.7367, 0.25, 0.1517], ["Se", "2e", 0.858, 0.25, 0.9439], ["Se", "2e", 0.9416, 0.25, 0.7072]]}}, "notes_on_the_results": {"notes": ["DFT reaches this structure both by itself and after a learned potential has taken the relaxation's first steps. No distortion of lower symmetry was looked for, except any that an order of spins or orbitals brings, so the crystal may be unstable against one.", "Through its 6 Se, In shares faces with 2 In, an edge with 1 Sn, and corners with 6 Sn. Through its 6 Se, Sn1 shares edges with 1 In and 2 Sn, and corners with 4 In and 4 Sn (Sn–Se–Sn 101 to 114°). Through its 4 Se, Sn2 shares corners with 2 In and 6 Sn (Sn–Se–Sn 98 to 116°). Through its 3 Se, Sn3 shares corners with 6 Sn (Sn–Se–Sn 88 to 116°).", "The strongest bonds, judged by their lengths, form layers, and the shortest contact between those is Sn–Se at 3.63 Å.", "No moments survive from a start with parallel spins.", "Its electrons could fill whole bands, but these overlap the next by at least 1.71 eV."]}, "run_times": {"relaxation_and_ground_state": ["The learned potential PET-MAD, first guess at the structure, which DFT may not use (20 atoms): 12 s on 4 vCPUs (AMD EPYC).", "r²SCAN+rVV10 single point, 4 runs (20 atoms): from 11 s (70 k-points, spin-polarised, light settings) to 23 s (18 k-points, spin-polarised) on 16 vCPUs, summing to 68 s.", "r²SCAN+rVV10 relaxation, 4 runs (20 atoms): from 42 s (32 k-points, 8 steps) to 1.8 min (84 k-points, 11 steps) on 16 vCPUs (Intel Xeon), summing to 5.1 min.", "r²SCAN+rVV10 single point with band energies (20 atoms, 90 k-points, bands at 140 k-points): 26 s on 16 vCPUs (AMD EPYC).", "r²SCAN+rVV10 single point with density of states (20 atoms, 48 k-points, 384-point k-mesh for the density of states): 34 s on 16 vCPUs (Intel Xeon).", "r²SCAN+rVV10+SOC single point with density of states (20 atoms, 48 k-points, 384-point k-mesh for the density of states): 2.7 min on 16 vCPUs (Intel Xeon).", "Together these used 2.6 vCPU-hours."]}}